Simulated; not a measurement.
{"formula": "Ni6AsP", "space_group": "Amm2", "property": "Bader charges", "method": {"name": "r²SCAN, with Bader's analysis of the density", "program": "our DFT code", "known_error": "In our tests on over 100 crystals, our DFT code's and VASP's mean charges of an element differed by 0.01 e in the median, and by about 0.3 e at most, in perchlorates, where our DFT code's match a calculation with all the electrons."}, "notes": ["Sites are numbered by element in the order of the structure's list, and are given only where an element's atoms differ by 0.05 e or more.", "A Bader charge is not an oxidation state: in a salt it's usually smaller, and in an alloy it also counts how the atoms share the space.", "Our own script averages the atoms' charges, and gives any maximum of the density on a bond between two like atoms of a non-metal or metalloid to those atoms.", "Electrons between the atoms, as in an electride, count as an atom's unless the density has a maximum there."], "structure": {"cell": {"a": 3.519, "b": 6.431, "c": 7.829}, "sites": [["Ni", "2a", 0, 0, 0], ["Ni", "2b", 0.5, 0, 0.2171], ["Ni", "4d", 0, 0.1961, 0.7208], ["Ni", "4e", 0.5, 0.2231, 0.4883], ["As", "2a", 0, 0, 0.4153], ["P", "2b", 0.5, 0, 0.8159]], "relaxed_in": "r²SCAN", "starting_structure": "a calculated one from the Alexandria database"}, "values": {"mean_charges_e": {"Ni": 0.09, "As": -0.21, "P": -0.33}, "charges_of_unlike_sites_e": {"Ni1": 0.05, "Ni2": 0.02, "Ni3": 0.14, "Ni4": 0.09}, "mean_basin_volumes_Å3": {"Ni": 10.3, "As": 13.9, "P": 12.6}}, "ground_state": {"method": "r²SCAN", "program": "our DFT code", "energy_above_hull_meV_per_atom": 76, "magnetic_order": "none"}, "run_times": {"this_property": ["Our DFT code, r²SCAN single point with Bader charges (8 atoms, 1,024 k-points): 85 s on 4 vCPUs (AMD EPYC)."]}}